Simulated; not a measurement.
{"material": "amorphous SiO₂/largely crystalline HfO₂ with an oxide layer of 75% Tb and 25% Ca", "family": "dipole layers between amorphous silica and largely crystalline hafnia", "design": {"dopant": "Tb", "codopant": "Ca", "share": 25}, "added_cations_1e14_per_cm2": {"Ca": 1.81, "Tb": 5.44}, "method": "Learned potentials made this structure. NEP89 quenched the two films, and PET-MAD relaxed them, and then, with every mass set to 25 u, melted the middle of the stack at 5000 K, held it at 3200 K for 4.5 ps, cooled it to 1400 K in 9 ps and then to 100 K, and relaxed it. r²SCAN in our DFT code at 500 eV (PAW, Γ point, dipole correction) then relaxed it for up to 12 steps, towards 0.12 eV/Å. Atoms tagged 0 stayed where the potentials put them, and those tagged 2 moved as one body. The undoped stacks' and crystalline oxides' values were calculated beforehand in our DFT code, with the same PAW files. A threshold shift is the vacuum step of a blank, which is the same stack with a layer of HfO₂, less this stack's. The learned potential is poor for open 4f shells, so it melted Y in place of Tb, and only the DFT relaxation tells the two apart. There Tb is trivalent, with its 4f electrons held in the core, so their levels are left out of the gap.", "check_against_measurements": "This method missed its check: for six elements, differences between mean shifts were 0.32 V off, where 0.25 was allowed and predicting no change gives 0.44. That supports a large change's direction, and not its size. The other quantities are unchecked. No measured shift was compared for Ca. No measured shift was compared for Tb.", "limits": "There is no silicon channel, gate metal or fixed charge, and the layer was put at the interface by hand. The potentials have no explicit long-range electrostatics. PET-MAD's energies favour large dipoles more than r²SCAN's do, so it probably exaggerates differences between layers. The slab's free faces can set its gap. The melt's height is fixed by an assumed volume for each oxide, which the added thickness mostly repeats.", "note": "This is one small glass. Its step scatters from glass to glass by 0.6 to 1.2 V, depending on the layer, so only the mean of many is a prediction. A state's shares are as our DFT code divides it among the atoms, and another division would give other shares.", "caution": "Some of these results are doubtful; see the notes after them.", "zero_of_the_shifts": "The blank only adds HfO₂ to HfO₂, which should shift nothing, yet its vacuum step lies 0.26 ± 0.05 V from that of the stack with no layer, for an unknown cause. So the zero of these shifts is unsure by about that much, and those from the blank were mostly more negative than the measured ones.", "threshold_shift_of_all_cells_V": {"mean": -0.544, "standard_error": 0.074, "cells": 127, "mean_from_the_stack_with_no_layer": -0.282}, "r2SCAN": {"vacuum_step_hafnia_less_silica_eV": -0.041, "slab_gap_eV": 3.952, "highest_filled_state_shares": {"O": 0.95, "Si": 0.0, "Hf": 0.05, "Tb": 0.0, "Ca": 0.0}, "lowest_empty_state_shares": {"O": 0.65, "Si": 0.1, "Hf": 0.05, "Tb": 0.18, "Ca": 0.02}, "threshold_shift_V": -1.249, "largest_force_left_eV_per_angstrom": 1.045, "dopants": {"Ca": {"effective_coordination_number": 4.62, "oxygen_bond_angstrom": 2.296, "share_of_its_oxygens_on_Si": 0.4, "share_of_its_oxygens_on_Hf": 0.6}, "Tb": {"effective_coordination_number": 5.16, "oxygen_bond_angstrom": 2.272, "share_of_its_oxygens_on_Si": 0.5, "share_of_its_oxygens_on_Hf": 0.61}}, "Si_O_Si_bridges": 41, "oxygens_on_one_Si": 14, "O_O_bonds": 0}, "structure_from_the_learned_potentials": {"cell_angstrom": [10.5, 10.5, 29.0], "elements": "O Si O Si O O O Si Si Si Si O O O O O O O Si O O O O O O O O Si Si O O O Si Si Si Si O O O O O Si O Si Si O O Si O O O Si Si Si O O Si O O O O O O O O O O Si Si O O Si O O O Hf Hf O O O O Hf Hf O O Hf O O O Hf Hf O Hf O O O O O O Hf Hf Hf O Hf Hf O O O O O O O O O Hf Hf Hf O O O O Hf Hf O O O Hf O O Hf O Hf Hf O Hf O O O O Hf O O O O O Tb Ca O Tb Ca O Tb O Tb Tb O O Tb O O O O O", "tags": "0001110010001000011100110010001011000011000011100001111111001111101111101221112211222212211111211122221112111111111222212222221111212121221222221111111111111111111", "positions_angstrom": [[5.39, 8.342, 5.832], [2.246, 3.444, 5.915], [2.34, 6.485, 7.9], [3.61, 8.959, 10.858], [9.689, 5.247, 11.474], [8.804, 8.742, 13.065], [1.194, 2.421, 5.198], [0.856, 8.887, 6.414], [7.517, 3.749, 9.905], [4.861, 2.137, 6.53], [2.404, 6.354, 6.27], [0.125, 1.775, 7.523], [9.648, 9.479, 10.566], [1.341, 10.381, 5.976], [5.27, 7.155, 8.147], [6.27, 3.005, 6.542], [5.158, 4.375, 8.39], [3.851, 2.768, 10.462], [2.718, 1.621, 10.771], [8.348, 3.743, 13.275], [3.773, 2.955, 5.623], [7.704, 4.504, 8.426], [0.63, 9.834, 12.893], [3.851, 0.141, 19.808], [3.962, 6.274, 5.902], [1.108, 8.76, 8.011], [2.497, 8.193, 10.026], [6.443, 4.4, 7.395], [5.823, 9.786, 6.445], [7.312, 9.922, 5.856], [7.454, 0.28, 10.363], [1.628, 7.661, 5.675], [8.289, 4.978, 12.3], [7.839, 1.441, 11.466], [0.986, 2.712, 8.503], [5.941, 8.342, 9.003], [6.418, 5.698, 6.403], [5.719, 9.681, 8.074], [3.491, 0.132, 10.868], [2.61, 9.54, 14.615], [4.353, 1.982, 8.081], [0.433, 1.247, 6.019], [5.031, 0.62, 5.972], [8.786, 10.09, 6.409], [0.967, 9.585, 14.471], [5.09, 8.562, 10.364], [3.491, 8.468, 12.39], [1.553, 7.498, 8.913], [9.752, 8.802, 6.146], [9.444, 0.815, 5.557], [1.853, 4.984, 5.58], [4.166, 3.49, 15.236], [0.359, 5.088, 10.328], [3.848, 8.693, 13.952], [6.831, 7.298, 15.535], [2.446, 1.888, 12.342], [9.633, 9.796, 12.199], [6.291, 2.682, 9.786], [0.121, 3.906, 9.15], [8.699, 10.322, 8.024], [7.526, 8.333, 9.35], [7.2, 4.867, 11.043], [6.569, 1.673, 12.468], [0.437, 6.568, 9.618], [1.564, 1.724, 9.68], [2.088, 3.343, 7.514], [3.771, 4.368, 13.897], [8.384, 9.736, 9.529], [4.838, 3.003, 9.203], [8.54, 2.682, 10.606], [9.041, 0.809, 12.381], [5.295, 6.881, 6.545], [7.2, 0.864, 16.379], [7.915, 0.566, 23.798], [7.587, 9.316, 21.985], [10.243, 9.384, 17.181], [7.354, 4.006, 18.479], [1.228, 7.609, 20.19], [10.356, 0.57, 23.747], [5.058, 9.322, 21.788], [1.752, 9.469, 17.751], [4.938, 5.829, 19.628], [1.224, 4.065, 22.274], [2.664, 4.064, 23.8], [5.105, 7.57, 23.747], [9.061, 5.816, 23.374], [7.165, 9.368, 18.301], [7.915, 4.065, 23.802], [2.338, 2.315, 21.986], [0.002, 2.14, 19.523], [8.764, 7.497, 14.673], [3.808, 4.013, 19.919], [10.21, 4.404, 16.463], [6.298, 4.199, 20.2], [2.665, 0.564, 23.8], [0.931, 5.481, 17.791], [5.102, 9.738, 14.016], [8.784, 5.435, 18.928], [7.587, 2.317, 21.986], [3.809, 5.815, 23.375], [3.81, 9.314, 23.373], [6.474, 4.067, 22.275], [8.566, 8.91, 16.134], [0.056, 6.111, 19.512], [2.271, 9.366, 19.71], [2.337, 9.316, 21.985], [3.982, 1.872, 14.932], [4.763, 9.197, 17.442], [3.568, 5.77, 18.132], [6.234, 5.628, 18.012], [0.929, 4.062, 20.01], [6.338, 0.595, 20.067], [8.464, 3.509, 16.773], [3.118, 2.105, 18.406], [4.68, 2.102, 19.708], [1.224, 0.566, 22.274], [9.061, 2.316, 23.375], [10.356, 4.071, 23.744], [10.31, 2.323, 21.79], [9.871, 7.811, 18.373], [7.916, 7.565, 23.799], [1.225, 7.566, 22.272], [9.06, 9.315, 23.374], [2.665, 7.564, 23.798], [10.309, 9.325, 21.788], [10.308, 5.824, 21.788], [5.387, 9.236, 19.458], [0.326, 8.236, 15.106], [0.55, 3.81, 14.828], [2.478, 4.11, 18.387], [2.337, 5.814, 21.985], [7.596, 0.879, 18.337], [6.474, 7.566, 22.274], [3.762, 7.952, 19.559], [6.474, 0.565, 22.273], [9.644, 0.458, 18.24], [7.588, 5.815, 21.988], [10.356, 7.571, 23.744], [6.307, 7.458, 20.045], [3.81, 2.315, 23.376], [5.06, 2.321, 21.791], [5.105, 4.07, 23.746], [5.106, 0.567, 23.746], [5.058, 5.824, 21.79], [0.719, 2.785, 17.671], [1.786, 3.882, 13.098], [7.615, 2.536, 14.91], [9.258, 6.086, 15.979], [7.801, 7.206, 17.848], [3.18, 7.656, 17.058], [7.73, 6.223, 13.243], [2.251, 1.428, 16.574], [1.116, 0.577, 20.156], [5.766, 5.854, 14.36], [4.606, 1.115, 12.98], [6.059, 2.387, 18.246], [4.113, 7.344, 14.762], [6.301, 9.487, 15.998], [0.57, 0.237, 15.562], [8.563, 2.484, 19.359], [1.666, 4.712, 11.165], [5.717, 3.929, 15.424], [3.037, 3.675, 16.378]]}, "structure_after_r2SCAN": {"cell_angstrom": [10.5, 10.5, 29.0], "elements": "O Si O Si O O O Si Si Si Si O O O O O O O Si O O O O O O O O Si Si O O O Si Si Si Si O O O O O Si O Si Si O O Si O O O Si Si Si O O Si O O O O O O O O O O Si Si O O Si O O O Hf Hf O O O O Hf Hf O O Hf O O O Hf Hf O Hf O O O O O O Hf Hf Hf O Hf Hf O O O O O O O O O Hf Hf Hf O O O O Hf Hf O O O Hf O O Hf O Hf Hf O Hf O O O O Hf O O O O O Tb Ca O Tb Ca O Tb O Tb Tb O O Tb O O O O O", "tags": "0001110010001000011100110010001011000011000011100001111111001111101111101221112211222212211111211122221112111111111222212222221111212121221222221111111111111111111", "positions_angstrom": [[5.39, 8.342, 5.832], [2.246, 3.444, 5.915], [2.34, 6.485, 7.9], [3.626, 8.958, 10.824], [9.764, 5.173, 11.457], [9.125, 9.072, 13.021], [1.194, 2.421, 5.198], [0.856, 8.887, 6.414], [7.508, 3.825, 9.912], [4.861, 2.137, 6.53], [2.404, 6.354, 6.27], [0.125, 1.775, 7.523], [9.792, 9.446, 10.425], [1.341, 10.381, 5.976], [5.27, 7.155, 8.147], [6.27, 3.005, 6.542], [5.158, 4.375, 8.39], [3.848, 2.734, 10.456], [2.705, 1.578, 10.785], [7.872, 4.3, 13.291], [3.773, 2.955, 5.623], [7.704, 4.504, 8.426], [1.019, 9.861, 12.562], [4.324, 0.21, 19.427], [3.962, 6.274, 5.902], [1.108, 8.76, 8.011], [2.529, 8.193, 9.976], [6.443, 4.4, 7.395], [5.823, 9.786, 6.445], [7.312, 9.922, 5.856], [7.609, 0.314, 10.359], [1.628, 7.661, 5.675], [8.296, 5.301, 12.137], [8.132, 1.48, 11.383], [0.986, 2.712, 8.503], [5.941, 8.342, 9.003], [6.418, 5.698, 6.403], [5.719, 9.681, 8.074], [3.52, 0.12, 10.807], [2.981, 9.631, 14.44], [4.353, 1.982, 8.081], [0.433, 1.247, 6.019], [5.031, 0.62, 5.972], [8.786, 10.09, 6.409], [1.341, 9.612, 14.156], [5.118, 8.581, 10.353], [3.522, 8.368, 12.303], [1.553, 7.498, 8.913], [9.752, 8.802, 6.146], [9.444, 0.815, 5.557], [1.853, 4.984, 5.58], [4.61, 3.326, 14.993], [0.425, 5.078, 10.311], [4.18, 8.733, 13.725], [7.295, 7.404, 15.362], [2.495, 1.886, 12.344], [9.972, 9.92, 12.007], [6.27, 2.752, 9.885], [0.121, 3.906, 9.15], [8.699, 10.322, 8.024], [7.534, 8.34, 9.342], [7.243, 5.082, 10.887], [7.02, 1.696, 12.522], [0.439, 6.57, 9.615], [1.572, 1.717, 9.671], [2.088, 3.343, 7.514], [4.381, 3.908, 13.481], [8.448, 9.704, 9.514], [4.836, 3.006, 9.212], [8.592, 2.813, 10.556], [9.513, 0.979, 12.06], [5.295, 6.881, 6.545], [7.7, 0.907, 16.029], [8.419, 0.625, 23.386], [8.091, 9.375, 21.572], [10.677, 9.455, 16.903], [7.813, 4.074, 18.091], [1.762, 7.653, 19.775], [10.86, 0.63, 23.335], [5.562, 9.381, 21.376], [2.217, 9.603, 17.369], [5.379, 5.886, 19.206], [1.728, 4.125, 21.861], [3.168, 4.124, 23.388], [5.609, 7.63, 23.334], [9.564, 5.875, 22.961], [7.575, 9.45, 17.914], [8.419, 4.125, 23.39], [2.841, 2.375, 21.573], [0.46, 2.198, 19.152], [9.179, 7.618, 14.418], [4.249, 4.082, 19.503], [10.612, 4.465, 16.137], [6.734, 4.236, 19.794], [3.169, 0.624, 23.387], [1.415, 5.54, 17.384], [5.389, 9.797, 13.579], [9.291, 5.444, 18.537], [8.091, 2.376, 21.574], [4.313, 5.874, 22.962], [4.314, 9.373, 22.961], [6.978, 4.126, 21.862], [9.038, 8.993, 15.873], [0.549, 6.146, 19.129], [2.76, 9.438, 19.345], [2.841, 9.375, 21.573], [4.511, 1.682, 14.84], [5.144, 9.419, 17.039], [4.05, 5.759, 17.65], [6.694, 5.691, 17.626], [1.426, 4.112, 19.601], [6.816, 0.664, 19.689], [8.888, 3.548, 16.404], [3.682, 2.19, 17.947], [5.182, 2.196, 19.317], [1.727, 0.625, 21.862], [9.565, 2.376, 22.963], [10.86, 4.13, 23.331], [10.814, 2.382, 21.377], [10.355, 7.864, 18.064], [8.419, 7.625, 23.387], [1.728, 7.625, 21.859], [9.564, 9.375, 22.962], [3.168, 7.624, 23.385], [10.812, 9.384, 21.375], [10.812, 5.884, 21.376], [5.854, 9.316, 19.064], [0.764, 8.211, 14.716], [0.612, 3.939, 14.365], [2.933, 4.122, 17.952], [2.841, 5.874, 21.573], [8.057, 0.951, 17.978], [6.978, 7.625, 21.861], [4.259, 7.986, 19.099], [6.978, 0.624, 21.861], [10.09, 0.487, 17.97], [8.091, 5.874, 21.575], [10.86, 7.63, 23.332], [6.79, 7.518, 19.624], [4.314, 2.374, 22.963], [5.563, 2.381, 21.379], [5.609, 4.129, 23.334], [5.609, 0.627, 23.333], [5.562, 5.884, 21.377], [1.186, 2.792, 17.308], [2.207, 3.985, 13.005], [7.982, 2.558, 14.644], [9.662, 6.15, 15.673], [8.245, 7.3, 17.553], [3.635, 7.719, 16.737], [7.989, 6.694, 12.894], [2.755, 1.187, 16.3], [1.63, 0.641, 19.742], [6.288, 5.815, 14.337], [4.926, 1.323, 12.742], [6.548, 2.434, 17.874], [4.534, 7.406, 14.543], [6.71, 9.587, 15.592], [0.879, 0.26, 15.214], [9.036, 2.573, 18.972], [1.794, 4.727, 11.049], [6.042, 3.869, 15.368], [3.27, 3.635, 15.819]]}, "notes_on_the_results": {"known_limit": "Where our DFT code holds a lanthanide's 4f shell in the core, it uses pslibrary's PAW files with an added f projector. That projector was set by agreement with VASP, so a repeat in VASP isn't wholly independent. "}, "run_times": ["melt and quench of 2 cells with the learned potential PET-MAD, 64 runs (163 atoms): 2,043 to 5,479 s each on 4 vCPUs (AMD EPYC, Intel Xeon).", "r²SCAN relaxation in our DFT code, 127 runs (163 atoms): 131 to 1,026 s each on 16 vCPUs (AMD EPYC, Intel Xeon).", "HSE06 single point in our DFT code, 4 runs (163 atoms): 568 to 912 s each on 16 vCPUs (AMD EPYC, Intel Xeon)."]}